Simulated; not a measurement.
{"formula": "BaReH9", "space_group": "P6_3/mmc", "property": "surface energy and band edges", "of": {"face": "(1 0 -1 2)", "termination": "H, with 2 H at 1.09 Å and 2 H at 1.32 Å beneath it as cut"}, "method": {"name": "r²SCAN on a slab, with HSE06 for the band edges that are marked so", "program": "dft", "known_error": "In our tests on ten faces, ionisation energies were on average 0.4 eV off in HSE06 and 0.8 in r²SCAN, and up to 1.1 and 1.7 too low (MgO), and seven faces' affinities 0.3 and 0.4 eV off on average, and up to 0.9 and 1.2; the surface energy is untested."}, "notes": ["The band edges are the crystal's own, and leave out the face's states in the gap.", "The cut isn't flat, but goes round some atoms.", "The cut breaks 26.2 Ba–H (2.77 to 2.89 Å) bonds per nm², for the two new faces together.", "The slab is bare and stoichiometric. A learned potential (PET-OMat) chose its cut and starting positions, from which r²SCAN relaxed it, with its middle held. A reconstruction may have been missed.", "The remaining notes are on the crystal's structure and ground state.", "The gap in r²SCAN is typically 20 to 30% too narrow, by our tests.", "With spin–orbit coupling a gap in r²SCAN is usually too narrow, so it needn't be nearer the real one than the gap without."], "structure": {"cell": {"a": 5.202, "c": 9.664}, "sites": [["Ba", "2a", 0, 0, 0], ["Re", "2c", "1/3", "2/3", 0.25], ["H", "6h", 0.1493, 0.2986, 0.25], ["H", "12k", 0.4672, 0.9344, 0.1262]], "relaxed_in": "r²SCAN", "starting_structure": "a calculated one from the Materials Project", "slab": {"atoms": 132, "thickness_A": 19.8, "surface_cell": {"a": 5.2, "b": 13.21, "gamma": 90.0}}}, "values": {"surface_energy_J_per_m2": 0.37, "ionisation_energy_eV": 6.93, "electron_affinity_eV": 2.61, "ionisation_energy_hse06_eV": 7.38, "electron_affinity_hse06_eV": 2.36, "gap_at_face_eV": 4.08, "filled_surface_states_above_valence_top_eV": 0.24, "tensile_surface_stress_averaged_over_directions_N_per_m": 0.5, "outer_atoms_move_out_from_slab_middle_A": {"H": -0.14}}, "ground_state": {"method": "r²SCAN", "program": "dft", "energy_above_hull_meV_per_atom": 0, "magnetic_order": "none"}, "notes_on_the_results": {"notes": ["The values leave out spin–orbit coupling, which takes the crystal's gap from 4.32 to 4.07 eV, and can move both band edges."]}, "run_times": {"this_property": ["The learned potential PET-OMat, first guess at the structure, which DFT may not use (22 atoms): 9 s on 4 vCPUs (AMD EPYC).", "The learned potential PET-OMat, screening and relaxations of candidate slabs, 5 runs: from 7 s (at most 128 atoms) to 5.0 min (at most 128 atoms, 9 faces) on 16 vCPUs, summing to 14 min.", "r²SCAN relaxation in a fixed cell, 6 runs (cell with vacuum): from 37 s (110 atoms, 8 k-points, 5 steps) to 2.0 min (198 atoms, 4 k-points, 6 steps) on 16 vCPUs (Intel Xeon), summing to 7.3 min.", "r²SCAN single point, 10 runs: from 6 s (66 atoms, 6 k-points, cell with vacuum) to 81 s (198 atoms, 6 k-points, cell with vacuum) on 16 vCPUs, summing to 5.5 min.", "r²SCAN single point, 2 runs (22 atoms): 9 s (64 k-points) and 11 s (72 k-points) on 4 vCPUs (Intel Xeon).", "r²SCAN single point with band energies, 3 runs (cell with vacuum): from 21 s (110 atoms, 12 k-points, bands at 18 k-points) to 3.6 min (198 atoms, 6 k-points, bands at 12 k-points) on 16 vCPUs, summing to 4.5 min.", "r²SCAN single point with band energies, 2 runs (22 atoms, bands at 1 k-point): 6 s (32 k-points) and 6 s (48 k-points) on 4 vCPUs (Intel Xeon).", "HSE06 single point with band energies (22 atoms, 32 k-points, bands at 1 k-point): 14 s on 16 vCPUs (AMD EPYC).", "HSE06 single point, 3 runs (cell with vacuum): from 62 s (66 atoms, 6 k-points) to 2.7 min (132 atoms, 2 k-points) on 16 vCPUs (Intel Xeon), summing to 5.0 min.", "Together these used 9.8 vCPU-hours.", "These runs were for 3 cuts of its faces together."]}}